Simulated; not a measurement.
{"formula": "MgBeSn2P4", "space_group": "I-4", "property": "Pockels effect", "method": {"name": "r²SCAN perturbation theory for χ⁽²⁾, the Raman tensors, the Born charges and the vibrations at Γ, in a clamped cell at 0 K and at low optical frequency", "program": "The DFT code, with our own scripts for combining those by Veithen, Gonze and Ghosez's formula", "known_error": "In our tests on three crystals whose gaps in r²SCAN are under 1.5 eV, CdSe's r was 0.9 times the measured one, GaAs's 1.4 times, and CuCl's had the wrong sign."}, "notes": ["r is in Voigt's notation, with x, y and z along a, b and c. Symmetry gives the entries that aren't listed, and all change sign in the inverted crystal.", "Each largest value is over all polarisations of the light and directions of the field. The field's sense, which isn't given, is the one that makes r positive, and its parts' signs follow that.", "A field E changes the refractive index n by −n³rE/2.", "The values leave out spin–orbit coupling.", "The remaining notes are on the crystal's structure and ground state.", "The gap in r²SCAN is typically 20 to 30% too narrow, by our tests."], "structure": {"cell": {"a": 5.613, "c": 11.34}, "sites": [["Mg", "2a", 0, 0, 0], ["Be", "2c", 0, 0.5, 0.25], ["Sn", "2b", 0, 0, 0.5], ["Sn", "2d", 0, 0.5, 0.75], ["P", "8g", 0.2251, 0.2739, 0.1346]], "relaxed_in": "r²SCAN", "starting_structure": "a calculated one from the Open Quantum Materials Database"}, "values": {"largest_r_pm_per_V": 2.03, "largest_n3r_pm_per_V": 56.5, "largest_n3r_over_the_permittivity_along_the_field_pm_per_V": 4.89, "of_the_largest_r": {"light_polarised": "at θ = 60° from z and φ = 31° from x", "field": "at θ = 44° from z and φ = 27° from x", "electrons_part_pm_per_V": 2.5, "ions_part_pm_per_V": -0.47, "clamped_permittivity_along_the_field": 11.6, "vibrations_that_give_most": [{"frequency_cm-1": 332, "part_pm_per_V": -0.51, "kinetic_energy": "81% on P and 13% on Sn"}, {"frequency_cm-1": 142, "part_pm_per_V": 0.36, "kinetic_energy": "39% on P, 31% on Sn and 23% on Mg"}, {"frequency_cm-1": 477, "part_pm_per_V": -0.24, "kinetic_energy": "81% on Be and 18% on P"}]}, "r_pm_per_V": {"r63": -1.71, "r41": -1.4, "r13": -0.87, "r51": -0.87}, "electrons_parts_pm_per_V": {"r63": -2.0, "r41": -1.99, "r13": -0.93, "r51": -0.92}, "ions_parts_pm_per_V": {"r63": 0.29, "r41": 0.59, "r13": 0.05, "r51": 0.05}, "refractive_indices_for_light_polarised": {"across c": 3.03, "along c": 3.037}}, "ground_state": {"method": "r²SCAN", "program": "dft", "energy_above_hull_meV_per_atom": 30, "magnetic_order": "none"}, "notes_on_the_results": {"notes": ["The electrons' response keeps r²SCAN's own gap, which is about 1.5 eV on its k-mesh, though a mesh can miss the band edges. The cell is clamped, as above its acoustic resonances, so the part that a piezoelectric strain adds is left out.", "The product n³r is largest for about the same light and field as r.", "The ratio of n³r to the clamped permittivity along the field is largest for about the same light and field as r."]}, "run_times": {"this_property": ["r²SCAN DFPT Raman tensors and χ⁽²⁾ with their ground state (8 atoms, 4×4×4 k-mesh, 8×8×8 k-mesh for the density and further k-points of its own for the field's response): 3.8 min on 16 vCPUs (AMD EPYC).", "r²SCAN DFPT Γ-point phonons, permittivity and Born charges with their ground state (8 atoms, 75 k-points, further k-points of its own for the field's response): 62 s on 4 vCPUs (Intel Xeon Platinum 8488C).", "Together these used 64 vCPU-minutes."]}}